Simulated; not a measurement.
{"formula": "Ag3Sc3TiTe8", "space_group": "R-3m", "property": "orbital make-up of the electronic states", "method": {"name": "r²SCAN+rVV10, with Löwdin's projections of the states", "program": "our DFT code", "known_error": "In our tests on 61 crystals, our DFT code and VASP agreed within 0.05 eV on a centre and 1 point on a share nine times in ten, but another choice of orbitals often changes a share by 10 to 60% of itself, and typically moves a centre by 0.1 eV, or by 0.3 for an early metal's d and 0.7 for a metal's p."}, "notes": ["Our DFT code projects the states on free atoms' orbitals, made orthogonal by Löwdin's method, and our own script averages over energy, so counts and shares are approximate.", "A shell's centre is the mean energy of the middle 80% of its filled states, over all its element's atoms, and its marks are the means around their 10% and 90% points. Its count includes its share of the bonds, so a formally empty shell has one too.", "Energies are from the Fermi level, and states are counted down to −12 eV, or −17 for Sc 3d, Ti 3d, Te 5s and Te 5p. A shell may have gaps between its marks, so its centre is a mean and needn't be a level. Weight in a distant band can pull a mark far out, and the centre too.", "Densities of states are of both spins, and are converged to about 5%, except beside narrow peaks and in dips. Those at the Fermi level are averaged over about 0.1 eV, so beside a steep edge they take in its tail.", "The rest of the states lies in shells that aren't named, such as most elements' outer s, or in no orbital, as between the atoms. Most metals' empty p shells aren't projected on, so their neighbours' counts and shares take in part of that weight.", "The d shell of Sc is wide enough to take in part of the neighbours' states, so its weight in the filled states and at the Fermi level can be too high.", "These states are calculated without spin–orbit coupling, which would split Te 5p.", "The remaining notes are on the crystal's structure and ground state.", "r²SCAN+rVV10 puts Cu's and Ag's filled d levels too high, so such a compound's gap is typically 0.6 to 1.1 eV too narrow, and can close."], "structure": {"cell": {"a": 8.207, "c": 21.209}, "sites": [["Ag", "9d", 0.5, 0, 0.5], ["Sc", "9e", 0.5, 0, 0], ["Ti", "3a", 0, 0, 0], ["Te", "6c", 0, 0, 0.2524], ["Te", "18h", 0.1616, 0.8384, 0.0781]], "relaxed_in": "r²SCAN+rVV10", "starting_structure": "a calculated one from the Alexandria database"}, "values": {"filled_shells": {"Ag 4d": {"electrons_per_atom": 9.9, "centre_eV": -4.26, "lower_mark_eV": -4.9, "upper_mark_eV": -2.7}, "Sc 3d": {"electrons_per_atom": 1.7, "centre_eV": -2.67, "lower_mark_eV": null, "upper_mark_eV": -1.1}, "Ti 3d": {"electrons_per_atom": 2.6, "centre_eV": -2.62, "lower_mark_eV": -5.7, "upper_mark_eV": -1.2}, "Te 5s": {"electrons_per_atom": 1.8, "centre_eV": -11.35, "lower_mark_eV": -11.9, "upper_mark_eV": -9.3}, "Te 5p": {"electrons_per_atom": 4.7, "centre_eV": -2.92, "lower_mark_eV": -4.9, "upper_mark_eV": -1.1}}, "states_at_the_fermi_level_per_eV_per_atom": 0.061, "mean_states_per_eV_per_atom_in_ranges_from_the_fermi_level": {"−1.5 to 0 eV": 0.44, "−0.3 to 0 eV": 0.036, "0 to 0.3 eV": 0.58, "0 to 1.5 eV": 0.68}, "shares_at_the_fermi_level_percent": {"Ti 3d": 61, "Sc 3d": 15, "Te 5p": 14, "Ag 4d": 1, "the rest": 9}, "states_at_the_fermi_level_per_eV_per_atom_of_its_element": {"Ag 4d": 0.004, "Sc 3d": 0.045, "Ti 3d": 0.56, "Te 5s": 0.0, "Te 5p": 0.016}}, "ground_state": {"method": "r²SCAN+rVV10", "program": "our DFT code", "energy_above_hull_meV_per_atom": 77, "magnetic_order": "none"}, "notes_on_the_results": {"notes": ["Part of Sc 3d lies far down, among the s bands, which pull its lower mark down to −7.5 eV, so that isn't given as a value.", "Within 1.5 eV of the Fermi level the density of states, per eV and atom and averaged over about 0.1 eV, is highest (1.20) at +1.40 eV. Within 1.5 eV of the Fermi level it is lowest (0.023) at +0.70 eV.", "The remaining notes are on the crystal's structure and ground state.", "Spin–orbit coupling takes the ground state's density of states at the Fermi level from 0.06 to 0.14 per eV per atom."]}, "run_times": {"this_property": ["Our DFT code, r²SCAN+rVV10 single point with density of states (15 atoms, 6×6×6 k-mesh, 10×10×10 k-mesh for the density of states): 50 s on 16 vCPUs (AMD EPYC)."]}}